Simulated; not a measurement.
{"formula": "BaCu3InS4", "space_group": "Ama2", "property": "Seebeck coefficient against doping and temperature", "of": {"carriers": "electrons"}, "method": {"name": "Boltzmann equation at a constant relaxation time, on HSE06's bands with spin–orbit coupling, as our own script fitted them to its levels and r²SCAN's", "program": "The DFT code and BoltzTraP2 26.3.1", "known_error": "In our only tests with gaps over 1 eV in r²SCAN, on three oxides and TiCoSb, whose gaps reach 2.2 eV, it fell short of all 14 measured coefficients, typically by a third. Our checks add no k-points between the lines that a note describes, so a value can occasionally be off by several times what they show, above all where many bands cross near an edge, as in a supercell."}, "notes": ["Each mass is that of one parabolic band with as many electrons and the same conductivity or Seebeck coefficient.", "The values without an axis are for grains of all orientations side by side.", "While one sign of carrier conducts, the coefficient depends on how the relaxation time changes with energy, and not on its length. The second set of values has scattering in proportion to the density of states, which in doped crystals missed measurements by more, nearly always falling short, and sometimes had the wrong sign.", "The highest power factor is sought among the dopings of 10¹⁷ to 10²¹ per cm³ that give the coefficient the carriers' own sign, and leave the Fermi level within 0.5 eV of the gap.", "Doping only moves the Fermi level in the static crystal's bands, which is crude at 10²¹ per cm³. Phonon drag and polarons are left out, and whether the crystal can be so doped or so heated isn't calculated.", "The remaining notes are on the crystal's structure and ground state.", "r²SCAN puts Cu's and Ag's filled d levels too high, so such a compound's gap is typically 0.6 to 1.1 eV too narrow, and can close."], "caution": "Some of these results are doubtful; see the notes after them.", "values": {"net_doping_per_cm3": [1e+18, 1e+19, 1e+20, 1e+21], "seebeck_coefficient_microvolt_per_K": {"300 K": [-323, -144, -40, null], "600 K": [-415, -224, -78, null], "900 K": [-472, -278, -114, null]}, "seebeck_coefficient_with_scattering_by_density_of_states_microvolt_per_K": {"300 K": [-275, -103, -15, null], "600 K": [-360, -172, -34, null], "900 K": [-411, -218, -55, null]}, "seebeck_coefficient_by_axis_microvolt_per_K": {"a": {"300 K": [-323, -144, -41, null], "600 K": [-416, -225, -80, null], "900 K": [-474, -280, -118, null]}, "b": {"300 K": [-322, -143, -39, null], "600 K": [-413, -222, -75, null], "900 K": [-468, -274, -109, null]}, "c": {"300 K": [-324, -145, -40, null], "600 K": [-416, -226, -79, null], "900 K": [-473, -279, -114, null]}}, "conductivity_over_relaxation_time_1e18_per_ohm_m_s": {"300 K": [0.1, 0.99, 8.0, null], "600 K": [0.094, 0.92, 7.6, null], "900 K": [0.086, 0.84, 7.0, null]}, "conductivity_over_relaxation_time_by_axis_1e18_per_ohm_m_s": {"a": {"300 K": [0.1, 0.98, 8.0, null], "600 K": [0.094, 0.92, 7.7, null], "900 K": [0.086, 0.84, 7.1, null]}, "b": {"300 K": [0.083, 0.8, 6.2, null], "600 K": [0.075, 0.73, 5.9, null], "900 K": [0.067, 0.66, 5.4, null]}, "c": {"300 K": [0.12, 1.2, 9.7, null], "600 K": [0.11, 1.1, 9.3, null], "900 K": [0.1, 1.0, 8.6, null]}}, "fermi_level_above_the_conduction_band_bottom_eV": {"300 K": [-0.03, 0.05, 0.26, null], "600 K": [-0.12, 0.01, 0.24, null], "900 K": [-0.23, -0.04, 0.22, null]}, "conductivity_mass_in_electron_masses": {"300 K": [0.28, 0.28, 0.35, null], "600 K": [0.3, 0.31, 0.37, null], "900 K": [0.33, 0.34, 0.4, null]}, "seebeck_mass_in_electron_masses": {"300 K": [0.26, 0.27, 0.29, null], "600 K": [0.27, 0.27, 0.29, null], "900 K": [0.28, 0.28, 0.3, null]}, "highest_power_factor_over_relaxation_time_1e10_W_per_m_K2_s": {"300 K": 2.1, "600 K": 5.5, "900 K": 9.5}, "doping_at_that_power_factor_per_cm3": {"300 K": 1e+19, "600 K": 3e+19, "900 K": 6e+19}, "seebeck_coefficient_at_that_power_factor_microvolt_per_K": {"300 K": -136, "600 K": -139, "900 K": -146}, "gap_of_these_bands_eV": 2.03}, "structure": {"cell": {"a": 10.557, "b": 10.763, "c": 6.684}, "sites": [["Ba", "4a", 0, 0, 0], ["Cu", "4b", 0.25, 0.1126, 0.2976], ["Cu", "8c", 0.1234, 0.2136, 0.5879], ["In", "4b", 0.25, 0.3653, 0.0888], ["S", "4b", 0.25, 0.0754, 0.7508], ["S", "4b", 0.25, 0.4056, 0.7296], ["S", "8c", 0.0738, 0.248, 0.2547]], "relaxed_in": "r²SCAN", "starting_structure": "a calculated one from the Open Quantum Materials Database"}, "ground_state": {"method": "r²SCAN", "program": "dft", "energy_above_hull_meV_per_atom": 12, "magnetic_order": "none"}, "notes_on_the_results": {"notes": ["The bands are r²SCAN's, corrected by a fit to HSE06's own levels at 37 k-points. Near the edges the fit misses a point that is left out of it by about 3 meV, on average.", "The bands have a gap of 2.03 eV, against a gap of 1.15 eV in r²SCAN with spin–orbit coupling.", "Within 0.3 eV of their bottom, the conduction bands have minima at Γ (one valley).", "The sums count the calculated bands' states within 1.2 eV of the band edges, with BoltzTraP2's limit on the Fermi function's argument (fd._FD_XMAX) set to 60. For the second set, our script finds the mean squared velocity at each energy in bins of 0.005 meV, on up to eight randomly shifted k-meshes.", "BoltzTraP2 interpolated the bands from 797 k-points that symmetry leaves distinct, and misses further points near the edges by about 1 meV. The crystal's lattice planes lie up to 10.6 Å apart, so each k-point near a band edge was put on a line of 12 across the zone, at right angles to those planes. As a check, the sums were repeated with lines of half as many, and with a Fourier series that is smoother from one line to the next, each time with other random shifts. That changes the given tables of Seebeck coefficients and conductivities by 3% or less, with a coefficient's size taken as at least 86 μV/K and at most 500.", "A null Seebeck coefficient at one doping is where the Fermi level would lie over 0.5 eV beyond the gap, which wasn't calculated."]}, "run_times": {"this_property": ["r²SCAN+SOC single point with band energies, 9 runs (18 atoms, 32 k-points): from 27 s (bands at 7 k-points) to 84 s (bands at 58 k-points) on 16 vCPUs (AMD EPYC), summing to 8.9 min.", "Gaussian-process model of a hybrid's correction to the bands, 3 runs: 2 to 3 s each on 4 vCPUs (AMD EPYC), summing to 7 s.", "HSE06+SOC single point with band energies, 5 runs (18 atoms, 16 k-points, bands at 6 k-points, light settings): 2.3 to 3.8 min each on 32 vCPUs, summing to 14 min.", "r²SCAN+SOC single point with band energies, 7 runs (18 atoms, 32 k-points): from 84 s (bands at 71 k-points) to 5.0 min (bands at 70 k-points) on 16 vCPUs (Intel Xeon), summing to 20 min.", "BoltzTraP2, band interpolation and Boltzmann transport, 3 runs (18 atoms, 24 bands): from 23 s (739 irreducible k-points) to 29 s (797 irreducible k-points) on 4 vCPUs (Intel Xeon), summing to 76 s.", "BoltzTraP2, band interpolation and search for valleys (18 atoms, 24 bands, 310 irreducible k-points): 4 s on 4 vCPUs (Intel Xeon).", "Together these used 15 vCPU-hours."]}}